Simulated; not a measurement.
{"formula": "Y3RhPt2Sn3", "space_group": "P-62m", "property": "optical response and colour of a metal", "method": {"name": "r²SCAN", "program": "dft", "known_error": "In our tests on 21 metals, its reflectance near 633 nm missed the measured one by 4 percentage points in the median, but by 19 to 28 in copper, TiN and AuAl₂, and in an earlier test by 38 in VN."}, "notes": ["The spectrum is that of independent particles, without local fields or spin–orbit coupling. The free electrons' damping isn't calculated, but taken as 0.1 eV. The transitions between bands are smeared by 0.1 eV, and their lifetimes, which would smooth peaks and dips, are left out.", "A reflectance is a flat surface's at normal incidence, and the colour is that of its mirror reflection in daylight. They and ε are means over polarisations. The film is free-standing and has that mean ε, and the sunlight is AM1.5G. The sphere is far smaller than the wavelength, and a value for a range is a mean over photon energy. The dip is the lowest clear local minimum from 390 to 750 nm, and its place is only rough.", "The lowest plasmon is taken as the first energy at which ε₁ rises through zero with an ε₂ under 2, or under 5 if that zero is sharp. The strongest peak of energy loss can lie far higher. Over 8 eV ε₁ often grazes zero, so the plasmon can be many eV wide, and another zero could have counted. Its energy hasn't been tested against measurement."], "values": {"unscreened_plasma_energy_of_free_electrons_eV": 3.65, "least_unscreened_plasma_energy_over_polarisations_eV": 2.7, "polarisation_of_plasmon_and_onset": "along c", "lowest_plasmon_eV": 14.75, "interband_onset_eV": null, "reflectance_percent": {"450 nm": 44, "550 nm": 47, "633 nm": 48, "650 nm": 49}, "permittivity_at_633_nm": {"ε1": 9.2, "ε2": 19}, "dip_in_reflectance": {"wavelength_nm": 460, "reflectance_percent": 44}, "interband_ε2": {"0.5 eV": 11, "0.75 eV": 8.6, "1 eV": 6.8, "1.25 eV": 16, "1.5 eV": 25, "2 eV": 18, "3 eV": 18, "5 eV": 8.6}, "colour_CIELAB": {"L*": 74, "a*": 1, "b*": 2, "C*": 2}, "sunlight_absorbed_by_an_opaque_piece_percent": 51, "daylight_through_a_10_nm_film_percent": 24, "width_of_hyperbolic_range_eV": 0.02, "absorption_of_a_small_sphere_in_water_um2_per_um3": {"400 to 700 nm": 12, "700 to 1350 nm": 4.5}, "mean_interband_ε2_from_800_to_2500_nm": 13}, "structure": {"cell": {"a": 7.533, "c": 3.912}, "sites": [["Y", "3f", 0.4062, 0, 0], ["Rh", "1a", 0, 0, 0], ["Pt", "2d", "1/3", "2/3", 0.5], ["Sn", "3g", 0.7445, 0, 0.5]], "relaxed_in": "r²SCAN", "starting_structure": "a calculated one from the Open Quantum Materials Database"}, "ground_state": {"method": "r²SCAN", "program": "dft", "energy_above_hull_meV_per_atom": 0, "magnetic_order": "none"}, "notes_on_the_results": {"notes": ["The free electrons' plasma energy is 3.65 eV (2.7 across c and 5.0 along c). The plasmon is given for light polarised along c, where the crystal conducts best. That polarisation's ε₁ first rises through zero at 1.00 eV, but with an ε₂ of 7.7 that is too damped to count as a plasmon. The lowest zero that is sharp, or has little loss, is the plasmon at 14.75 eV.", "Up to 8 eV, the mean ε₂ of the transitions between bands has local peaks of 26 at 1.5 eV and 18 at 3.2 eV. For light polarised along c, the ε₂ of the transitions between bands is already over 1 at 0.3 eV, the lowest energy that is looked at, so no onset is given. A clear window, in which it stays under 1 just above the plasmon, is looked for only where the plasmon lies under 5 eV.", "At 633 nm, depending on the polarisation, it reflects 50% across c and 44% along c, a contrast of 6 points.", "Between 0.5 and 5 eV, a small sphere of it in water absorbs with its most prominent peak at 0.96 eV, where its cross-section for each volume is 6.3 μm² per μm³ and ε is −3.3 + 7.4i for the polarisation that absorbs most. By 5 eV that cross-section has risen further, to 59. The sphere's plasmon needs ε₁ near −3.5 and a small ε₂.", "From 0.56 eV to 1.00 eV, ε₁ is negative for one polarisation and positive for another, and that is the widest of several such stretches. But to count as hyperbolic it has to be larger in size than ε₂ in both, and no such range is 0.05 eV wide. Within that stretch it comes nearest at 0.90 eV, where ε is 13 + 12i across c and −8.5 + 7.6i along c."]}, "run_times": {"this_property": ["r²SCAN single point with independent-particle optics (9 atoms, 396 k-points, 151 bands, k·p interpolation between the k-points): 1.8 min on 4 vCPUs (AMD EPYC)."]}}